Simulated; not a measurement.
{"formula": "KTcF6", "space_group": "Fm-3m", "property": "band gap", "method": {"name": "HSE06, without phonons or spin–orbit coupling", "program": "dft", "known_error": "In our one test on a magnet of a 4d or 5d metal HSE06's gap was about 2 eV wider than the measured one, and in 44 magnetic insulators of 3d metals it missed by 0.7 eV on average."}, "notes": ["The least direct gap is taken within one spin.", "The remaining notes are on the crystal's structure and ground state.", "r²SCAN can choose the wrong magnetic order, or give one to a crystal that really has none."], "caution": "The crystal's structure or ground state is in some doubt; see the notes after the results.", "structure": {"cell": {"a": 9.028}, "sites": [["K", "4a", 0, 0, 0], ["Tc", "4b", 0.5, 0.5, 0.5], ["F", "24e", 0.2923, 0, 0]], "relaxed_in": "r²SCAN", "starting_structure": "a calculated one from the Open Quantum Materials Database"}, "values": {"band_gap_eV": 2.06, "gap_type": "indirect", "valence_top_at": "X", "conduction_bottom_at": "Γ", "least_direct_gap_eV": 2.14, "least_direct_gap_at": "X"}, "ground_state": {"method": "r²SCAN", "program": "dft", "energy_above_hull_meV_per_atom": 25, "band_gap_eV": 0.39, "magnetic_order": "ferromagnetic", "kind_of_order_is_decided_in_this_method": false}, "notes_on_the_results": {"notes": ["Both edges belong to the majority spin.", "The remaining notes are on the crystal's structure and ground state.", "The crystal lies 25 meV per atom above another structure of this formula, one from our own calculations in space group R-3.", "The magnetic order is undecided, since the lowest states are too close to rank with confidence.", "A distortion to a lower symmetry strains the crystal by up to 1.2% and shifts atoms by up to 0.01 Å, which is averaged out in the structure that is given."]}, "run_times": {"this_property": ["HSE06 single point with band energies (8 atoms, 50 k-points, bands at 2 k-points, spin-polarised): 36 s on 16 vCPUs (Intel Xeon)."]}}